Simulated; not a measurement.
{"material": "amorphous Hf₀.₅Ti₀.₅O₁.₄₅N₀.₃₆ on Si", "family": "amorphous insulators on silicon, germanium and other cubic channels", "design": {"channel": "Si", "host": "Hf", "guest": "Ti", "share": 0.5, "nitrogen": 0.2}, "what": "one periodic stack of amorphous Hf₀.₅Ti₀.₅O₁.₄₅N₀.₃₆ and Si(001), with two interfaces", "formula": "Hf21Ti21N18O73Si88", "method": "A stack is periodic, with two abrupt interfaces on Si(001), and has no native oxide, interlayer, hydrogen or fixed charge. The insulator has just enough extra anions to take the electrons of the faces' cut bonds. The insulator was melted and quenched between the faces by the learned potential PET-MAD, with every mass set to 25 u, under restraints that keep the channel whole, its back bonds free of anions, the anions apart and the film unpolarised. Then r²SCAN relaxed it for up to about eight steps at one k-point, with the channel's inner planes held, and lined up the two sides by the potentials at their atoms. The insulator's edges are medians over 6 cells of the glass alone, which PET-MAD quenched and r²SCAN relaxed. They are from PBE0 with 1/ε∞ of exact exchange, in one snapshot of PET-MAD's zero-point and 300 K vibrations. The channel's edges are HSE06's at r²SCAN's lattice, with the valence edge raised as spin–orbit coupling raises r²SCAN's. The code is our DFT code, but for the channel's lattice and spin–orbit shift and the glass's ε∞, which are VASP's.", "check_against_measurements": {"summary": "This method failed its check, against internal photoemission from one group on 12 channels and photoemission from seven groups on silicon. Between channels, a change in the insulator's conduction edge over the channel's valence edge was 0.68 eV off (root mean square), where 0.5 was allowed and predicting no change gives 0.70. A change of insulator was 0.69 eV off for electrons, against 0.64, and 0.87 for holes, against 0.92. Without silica, both were about twice as far off as predicting no change. Against internal photoemission, the conduction edges of insulators other than silica lay 0.5 eV too low on silicon, on average, and 0.5 eV too high on germanium. Barriers for holes were 0.7 eV too high on average, and Al₂O₃'s and HfO₂'s on silicon 0.9 to 2.3 eV too high. Nine of the alloy channels weren't compared, SiGe among them. The channel's gap, which the barrier for electrons subtracts, is unchecked, as are the density, the permittivity and the bonds.", "properties": {}}, "caveats": ["The potential feels no long-range field, and it sets where the ions near the interface end up, and so the interface's dipole. Melting eight pairs again in r²SCAN moved their mean barriers by up to 0.7 eV, and the standard errors leave that out.", "A stack has a gap if r²SCAN gives it over 0.3 eV at its one k-point. The others are averaged in, and the mean is unsound if they are the majority.", "By our own rule, a cell is partly crystallised if its cations' strongest Bragg peak is over half a perfect crystal's. Glassy ones have 0.15 to 0.4 of it, and some lie between.", "The hybrid's gaps of these glasses can miss those of real films by about 2 eV either way. Silica's is 9.9 eV against a measured 8.9 (Afanas'ev and Stesmans, 2000)."], "against_photoemission": "This very pair wasn't compared. In the check's Al₂Hf₂O₇ on Si, the insulator's conduction edge over the channel's valence edge is 0.76 eV below one group's measured value, and the barrier for holes is 1.77 eV above one group's measured value. In the check's HfO₂ on Si, the insulator's conduction edge over the channel's valence edge is 0.65 eV below the median of 3 series of measurements (whose values span 0.1 eV), and the barrier for holes is 1.12 eV above the median of 6 series of measurements (whose values span 0.6 eV). In the check's Hf₀.₇Si₀.₃O₂ on Si, the insulator's conduction edge over the channel's valence edge is 0.37 eV below the median of 2 series of measurements (whose values span 0.5 eV), and the barrier for holes is 1.20 eV above the median of 2 series of measurements (whose values span 0.6 eV). In the check's Hf₀.₉Si₀.₁O₂ on Si, the insulator's conduction edge over the channel's valence edge is 0.25 eV below one group's measured value, and the barrier for holes is 0.63 eV above one group's measured value. In the check's TiO₂ on Si, the barrier for holes is 1.13 eV above one group's measured value. Nitrogen moves the valence edge, and this design may miss by another amount.", "this_stack": {"electron_barrier_ev": 0.251, "hole_barrier_ev": 2.638, "r2scan_gap_at_one_k_point_ev": 0.553}, "mean_of_all_stacks": {"electron_barrier_ev": null, "hole_barrier_ev": null, "percent_with_a_gap": 40.0}, "partly_crystallised": false, "strongest_bragg_peak_of_the_cations": 0.277, "mean_atom_of_the_channel_faces": {"bonds_to_insulator_anions": 2.0, "bonds_to_insulator_cations": 0.125, "bonds_along_the_face": 0.0, "share_with_under_four_bonds": 0.0}, "largest_force_left_ev_angstrom": 0.502, "quench_ps": 13.8, "structure_from_learned_potential": {"lattice_angstrom": [[10.88, 0.0, 0.0], [0.0, 10.88, 0.0], [0.0, 0.0, 30.649]], "sites_fractional": [["Si", 0.9833, 0.972, 0.4456], ["Si", 0.2861, 0.2765, 0.4496], ["Si", 0.0261, 0.5103, 0.4482], ["Si", 0.2301, 0.7163, 0.4432], ["Si", 0.5266, 0.0135, 0.4386], ["Si", 0.7325, 0.2308, 0.4441], ["Si", 0.4796, 0.485, 0.4378], ["Si", 0.7805, 0.7604, 0.4484], ["Si", 0.1316, 0.3685, 0.4034], ["Si", 0.3766, 0.1269, 0.401], ["Si", 0.1262, 0.868, 0.4008], ["Si", 0.3671, 0.619, 0.395], ["Si", 0.6265, 0.3723, 0.3986], ["Si", 0.8802, 0.1225, 0.4023], ["Si", 0.6329, 0.8623, 0.4006], ["Si", 0.8814, 0.6174, 0.4028], ["Si", 0.0025, 0.2489, 0.3573], ["Si", 0.2492, 0.9997, 0.357], ["Si", 0.9993, 0.7467, 0.3558], ["Si", 0.2429, 0.4933, 0.3537], ["Si", 0.4996, 0.249, 0.3546], ["Si", 0.7517, 0.9987, 0.3563], ["Si", 0.4996, 0.748, 0.3554], ["Si", 0.752, 0.5005, 0.3563], ["Si", 0.125, 0.125, 0.3106], ["Si", 0.375, 0.375, 0.3106], ["Si", 0.125, 0.625, 0.3106], ["Si", 0.375, 0.875, 0.3106], ["Si", 0.625, 0.125, 0.3106], ["Si", 0.875, 0.375, 0.3106], ["Si", 0.625, 0.625, 0.3106], ["Si", 0.875, 0.875, 0.3106], ["Si", 0.0, 0.0, 0.2662], ["Si", 0.25, 0.25, 0.2662], ["Si", 0.0, 0.5, 0.2662], ["Si", 0.25, 0.75, 0.2662], ["Si", 0.5, 0.0, 0.2662], ["Si", 0.75, 0.25, 0.2662], ["Si", 0.5, 0.5, 0.2662], ["Si", 0.75, 0.75, 0.2662], ["Si", 0.125, 0.375, 0.2219], ["Si", 0.375, 0.125, 0.2219], ["Si", 0.125, 0.875, 0.2219], ["Si", 0.375, 0.625, 0.2219], ["Si", 0.625, 0.375, 0.2219], ["Si", 0.875, 0.125, 0.2219], ["Si", 0.625, 0.875, 0.2219], ["Si", 0.875, 0.625, 0.2219], ["Si", 0.0, 0.25, 0.1775], ["Si", 0.25, 0.0, 0.1775], ["Si", 0.0, 0.75, 0.1775], ["Si", 0.25, 0.5, 0.1775], ["Si", 0.5, 0.25, 0.1775], ["Si", 0.75, 0.0, 0.1775], ["Si", 0.5, 0.75, 0.1775], ["Si", 0.75, 0.5, 0.1775], ["Si", 0.125, 0.125, 0.1331], ["Si", 0.375, 0.375, 0.1331], ["Si", 0.125, 0.625, 0.1331], ["Si", 0.375, 0.875, 0.1331], ["Si", 0.625, 0.125, 0.1331], ["Si", 0.875, 0.375, 0.1331], ["Si", 0.625, 0.625, 0.1331], ["Si", 0.875, 0.875, 0.1331], ["Si", 0.996, 0.0051, 0.0884], ["Si", 0.2498, 0.2527, 0.0874], ["Si", 0.9977, 0.5003, 0.0887], ["Si", 0.2489, 0.7471, 0.0881], ["Si", 0.4988, 0.0052, 0.0904], ["Si", 0.7463, 0.257, 0.0878], ["Si", 0.4982, 0.5021, 0.0851], ["Si", 0.7473, 0.7526, 0.0871], ["Si", 0.1187, 0.3733, 0.0432], ["Si", 0.3843, 0.1336, 0.0445], ["Si", 0.1235, 0.8798, 0.0465], ["Si", 0.3644, 0.6197, 0.0389], ["Si", 0.6296, 0.3832, 0.0394], ["Si", 0.8737, 0.1344, 0.0439], ["Si", 0.6189, 0.8841, 0.0447], ["Si", 0.8718, 0.6235, 0.0436], ["Si", 0.9812, 0.2712, 0.9947], ["Si", 0.2699, 0.9895, 0.006], ["Si", 0.0122, 0.7405, 0.0029], ["Si", 0.2011, 0.518, 0.9937], ["Si", 0.5169, 0.2439, 0.9946], ["Si", 0.723, 0.0363, 0.0025], ["Si", 0.4679, 0.7813, 0.003], ["Si", 0.782, 0.4813, 0.9931], ["N", 0.356, 0.6553, 0.8013], ["O", 0.6319, 0.1476, 0.9803], ["Hf", 0.3243, 0.793, 0.8632], ["O", 0.125, 0.7368, 0.7269], ["Hf", 0.2982, 0.4915, 0.6164], ["Hf", 0.6776, 0.1726, 0.8214], ["O", 0.8765, 0.3094, 0.879], ["O", 0.5327, 0.7337, 0.9595], ["N", 0.6367, 0.6607, 0.6686], ["O", 0.306, 0.7719, 0.4852], ["Ti", 0.5046, 0.5967, 0.8227], ["Ti", 0.6533, 0.8976, 0.8434], ["N", 0.7554, 0.8369, 0.6161], ["Hf", 0.0338, 0.3936, 0.9108], ["Ti", 0.7377, 0.7368, 0.7792], ["O", 0.0704, 0.2542, 0.762], ["Ti", 0.326, 0.0718, 0.7235], ["O", 0.9509, 0.7934, 0.958], ["O", 0.6481, 0.5216, 0.8648], ["Hf", 0.7032, 0.4113, 0.7353], ["N", 0.4244, 0.9337, 0.745], ["Ti", 0.3971, 0.8593, 0.5213], ["Ti", 0.4158, 0.3678, 0.5324], ["N", 0.6057, 0.0143, 0.7905], ["Ti", 0.4283, 0.018, 0.8075], ["Ti", 0.0208, 0.6655, 0.8493], ["O", 0.8554, 0.4895, 0.716], ["N", 0.6313, 0.1145, 0.458], ["O", 0.0995, 0.1278, 0.5869], ["Hf", 0.1688, 0.0831, 0.5316], ["Hf", 0.1048, 0.5598, 0.5331], ["O", 0.4888, 0.1793, 0.8287], ["O", 0.5132, 0.7399, 0.5439], ["O", 0.973, 0.0257, 0.8985], ["O", 0.4886, 0.2168, 0.5329], ["O", 0.7549, 0.2721, 0.4958], ["O", 0.2764, 0.4967, 0.5489], ["Ti", 0.1769, 0.2386, 0.8164], ["Hf", 0.2975, 0.786, 0.7519], ["O", 0.2897, 0.1852, 0.876], ["O", 0.9893, 0.4577, 0.498], ["O", 0.7267, 0.8076, 0.8961], ["Hf", 0.9834, 0.6113, 0.7401], ["N", 0.597, 0.4035, 0.6776], ["Ti", 0.6779, 0.9989, 0.6136], ["O", 0.573, 0.5439, 0.7535], ["O", 0.6846, 0.0377, 0.5549], ["O", 0.2897, 0.8919, 0.8096], ["O", 0.9427, 0.5454, 0.8813], ["O", 0.2859, 0.9549, 0.5484], ["N", 0.1332, 0.3663, 0.8533], ["O", 0.0924, 0.5006, 0.7018], ["O", 0.7177, 0.5535, 0.9527], ["O", 0.0155, 0.9012, 0.6465], ["O", 0.647, 0.8104, 0.7339], ["Ti", 0.7464, 0.5471, 0.6356], ["Ti", 0.7492, 0.246, 0.6484], ["Hf", 0.0055, 0.0998, 0.6413], ["O", 0.965, 0.0521, 0.7078], ["O", 0.4561, 0.2896, 0.9488], ["O", 0.2374, 0.2225, 0.4973], ["Ti", 0.6391, 0.1593, 0.5183], ["O", 0.2085, 0.0665, 0.9671], ["Hf", 0.4632, 0.2747, 0.6612], ["N", 0.8884, 0.3817, 0.9713], ["O", 0.0324, 0.7064, 0.5596], ["O", 0.228, 0.9122, 0.8969], ["O", 0.0471, 0.0192, 0.4908], ["O", 0.1812, 0.4536, 0.9458], ["O", 0.4732, 0.9584, 0.485], ["Hf", 0.7995, 0.452, 0.8428], ["O", 0.2554, 0.3833, 0.7751], ["O", 0.7785, 0.2438, 0.7106], ["Ti", 0.4999, 0.5681, 0.6962], ["O", 0.8296, 0.3916, 0.628], ["O", 0.9684, 0.817, 0.8608], ["N", 0.1318, 0.6167, 0.4681], ["O", 0.0302, 0.9186, 0.7766], ["O", 0.4581, 0.666, 0.8803], ["Hf", 0.5626, 0.7419, 0.61], ["O", 0.366, 0.8843, 0.9879], ["Ti", 0.5829, 0.9835, 0.7303], ["N", 0.0286, 0.2793, 0.673], ["Ti", 0.871, 0.8916, 0.9201], ["O", 0.1071, 0.4819, 0.6103], ["N", 0.7252, 0.3429, 0.7966], ["O", 0.0368, 0.2248, 0.9446], ["Ti", 0.9258, 0.1874, 0.7377], ["N", 0.615, 0.7334, 0.8197], ["O", 0.6852, 0.6047, 0.5829], ["Hf", 0.2423, 0.5053, 0.824], ["O", 0.7457, 0.7003, 0.4958], ["O", 0.1813, 0.6574, 0.8679], ["O", 0.3431, 0.4367, 0.681], ["O", 0.4193, 0.6249, 0.6237], ["O", 0.4817, 0.9216, 0.8578], ["O", 0.8001, 0.8697, 0.8047], ["Ti", 0.9911, 0.4394, 0.653], ["N", 0.7629, 0.0425, 0.8633], ["Hf", 0.1591, 0.0747, 0.9057], ["Ti", 0.044, 0.8928, 0.7205], ["O", 0.8485, 0.6017, 0.7974], ["O", 0.3869, 0.3381, 0.6023], ["O", 0.6404, 0.2431, 0.8866], ["O", 0.3933, 0.687, 0.7103], ["O", 0.0893, 0.1085, 0.8363], ["O", 0.8573, 0.1227, 0.7868], ["O", 0.6003, 0.1831, 0.6288], ["O", 0.3012, 0.129, 0.7782], ["O", 0.6954, 0.9708, 0.6814], ["Hf", 0.1849, 0.3423, 0.715], ["N", 0.832, 0.1177, 0.6247], ["O", 0.117, 0.6416, 0.9883], ["O", 0.8832, 0.7677, 0.7235], ["O", 0.5237, 0.9182, 0.6146], ["N", 0.8951, 0.6257, 0.645], ["O", 0.5436, 0.462, 0.5375], ["Hf", 0.6265, 0.6604, 0.9123], ["O", 0.8786, 0.8708, 0.459], ["O", 0.2856, 0.2064, 0.6854], ["N", 0.7964, 0.0036, 0.9552], ["O", 0.082, 0.5906, 0.7963], ["O", 0.4086, 0.4382, 0.8493], ["O", 0.4965, 0.1295, 0.7069], ["Hf", 0.7931, 0.1639, 0.9133], ["Ti", 0.6162, 0.6159, 0.5213], ["Hf", 0.9359, 0.7741, 0.6088], ["O", 0.5522, 0.5868, 0.4676], ["Hf", 0.9399, 0.9919, 0.829], ["O", 0.2055, 0.9536, 0.7119], ["Ti", 0.7481, 0.8025, 0.6826], ["Hf", 0.4477, 0.2829, 0.8828], ["N", 0.3898, 0.3854, 0.4679]]}, "structure_after_r2scan": {"lattice_angstrom": [[10.88, 0.0, 0.0], [0.0, 10.88, 0.0], [0.0, 0.0, 30.649]], "sites_fractional": [["Si", 0.9841, 0.9743, 0.4443], ["Si", 0.2885, 0.2788, 0.4488], ["Si", 0.0267, 0.5135, 0.4468], ["Si", 0.2316, 0.7203, 0.4412], ["Si", 0.5286, 0.0158, 0.4383], ["Si", 0.7345, 0.2329, 0.4422], ["Si", 0.4819, 0.4872, 0.4368], ["Si", 0.7812, 0.7661, 0.4469], ["Si", 0.1319, 0.3696, 0.4034], ["Si", 0.377, 0.1274, 0.4013], ["Si", 0.1266, 0.871, 0.4001], ["Si", 0.3688, 0.6212, 0.3944], ["Si", 0.6284, 0.3747, 0.398], ["Si", 0.8819, 0.1243, 0.4014], ["Si", 0.6328, 0.8647, 0.4002], ["Si", 0.8807, 0.6199, 0.4027], ["Si", 0.0039, 0.2501, 0.3565], ["Si", 0.2503, 0.0012, 0.3563], ["Si", 0.9998, 0.7475, 0.3554], ["Si", 0.2439, 0.4942, 0.3535], ["Si", 0.5004, 0.2498, 0.3546], ["Si", 0.7523, 0.9999, 0.3558], ["Si", 0.501, 0.7494, 0.3547], ["Si", 0.7531, 0.5023, 0.3555], ["Si", 0.125, 0.125, 0.3106], ["Si", 0.375, 0.375, 0.3106], ["Si", 0.125, 0.625, 0.3106], ["Si", 0.375, 0.875, 0.3106], ["Si", 0.625, 0.125, 0.3106], ["Si", 0.875, 0.375, 0.3106], ["Si", 0.625, 0.625, 0.3106], ["Si", 0.875, 0.875, 0.3106], ["Si", 0.0, 0.0, 0.2662], ["Si", 0.25, 0.25, 0.2662], ["Si", 0.0, 0.5, 0.2662], ["Si", 0.25, 0.75, 0.2662], ["Si", 0.5, 0.0, 0.2662], ["Si", 0.75, 0.25, 0.2662], ["Si", 0.5, 0.5, 0.2662], ["Si", 0.75, 0.75, 0.2662], ["Si", 0.125, 0.375, 0.2219], ["Si", 0.375, 0.125, 0.2219], ["Si", 0.125, 0.875, 0.2219], ["Si", 0.375, 0.625, 0.2219], ["Si", 0.625, 0.375, 0.2219], ["Si", 0.875, 0.125, 0.2219], ["Si", 0.625, 0.875, 0.2219], ["Si", 0.875, 0.625, 0.2219], ["Si", 0.0, 0.25, 0.1775], ["Si", 0.25, 0.0, 0.1775], ["Si", 0.0, 0.75, 0.1775], ["Si", 0.25, 0.5, 0.1775], ["Si", 0.5, 0.25, 0.1775], ["Si", 0.75, 0.0, 0.1775], ["Si", 0.5, 0.75, 0.1775], ["Si", 0.75, 0.5, 0.1775], ["Si", 0.125, 0.125, 0.1331], ["Si", 0.375, 0.375, 0.1331], ["Si", 0.125, 0.625, 0.1331], ["Si", 0.375, 0.875, 0.1331], ["Si", 0.625, 0.125, 0.1331], ["Si", 0.875, 0.375, 0.1331], ["Si", 0.625, 0.625, 0.1331], ["Si", 0.875, 0.875, 0.1331], ["Si", 0.9977, 0.0025, 0.0895], ["Si", 0.2472, 0.2536, 0.0872], ["Si", 0.9967, 0.5002, 0.0889], ["Si", 0.2482, 0.7469, 0.0881], ["Si", 0.4994, 0.0047, 0.0905], ["Si", 0.7456, 0.2572, 0.0886], ["Si", 0.4947, 0.5043, 0.0861], ["Si", 0.7482, 0.7498, 0.0867], ["Si", 0.1138, 0.3742, 0.042], ["Si", 0.3797, 0.1306, 0.0451], ["Si", 0.1204, 0.8764, 0.0465], ["Si", 0.3627, 0.6199, 0.0388], ["Si", 0.6202, 0.3807, 0.0414], ["Si", 0.8755, 0.132, 0.0462], ["Si", 0.6198, 0.8825, 0.0446], ["Si", 0.8694, 0.6157, 0.0424], ["Si", 0.974, 0.2657, 0.9954], ["Si", 0.2676, 0.9859, 0.0068], ["Si", 0.0089, 0.7367, 0.0035], ["Si", 0.1984, 0.5192, 0.994], ["Si", 0.5122, 0.2405, 0.9967], ["Si", 0.7239, 0.039, 0.0045], ["Si", 0.4678, 0.7814, 0.004], ["Si", 0.768, 0.47, 0.9944], ["N", 0.3664, 0.6528, 0.8018], ["O", 0.6322, 0.1501, 0.9821], ["Hf", 0.3374, 0.7868, 0.8632], ["O", 0.1322, 0.7386, 0.7294], ["Hf", 0.2993, 0.4889, 0.6132], ["Hf", 0.6922, 0.1758, 0.8249], ["O", 0.8776, 0.3094, 0.8786], ["O", 0.5377, 0.737, 0.9608], ["N", 0.6439, 0.6686, 0.6669], ["O", 0.307, 0.7757, 0.4837], ["Ti", 0.5167, 0.5917, 0.8225], ["Ti", 0.6694, 0.902, 0.8473], ["N", 0.76, 0.845, 0.6158], ["Hf", 0.0461, 0.3853, 0.908], ["Ti", 0.7257, 0.7255, 0.7825], ["O", 0.0716, 0.2538, 0.7614], ["Ti", 0.3341, 0.0708, 0.7256], ["O", 0.9407, 0.7964, 0.9609], ["O", 0.6595, 0.5244, 0.8652], ["Hf", 0.7035, 0.4245, 0.7378], ["N", 0.4345, 0.9335, 0.7458], ["Ti", 0.397, 0.8619, 0.5203], ["Ti", 0.4198, 0.3695, 0.5305], ["N", 0.616, 0.0234, 0.7913], ["Ti", 0.4425, 0.0199, 0.81], ["Ti", 0.0339, 0.6583, 0.8496], ["O", 0.8479, 0.5097, 0.7138], ["N", 0.6339, 0.1175, 0.4568], ["O", 0.0982, 0.1305, 0.5844], ["Hf", 0.1708, 0.0869, 0.5297], ["Hf", 0.1093, 0.5673, 0.53], ["O", 0.5011, 0.1791, 0.8318], ["O", 0.5111, 0.7426, 0.5445], ["O", 0.9964, 0.9985, 0.8991], ["O", 0.4945, 0.2187, 0.5318], ["O", 0.7569, 0.2746, 0.4943], ["O", 0.2801, 0.5003, 0.5468], ["Ti", 0.1821, 0.232, 0.8161], ["Hf", 0.307, 0.7857, 0.7531], ["O", 0.2956, 0.1794, 0.8754], ["O", 0.9909, 0.4646, 0.4972], ["O", 0.7304, 0.8131, 0.8996], ["Hf", 0.9859, 0.6184, 0.7409], ["N", 0.5764, 0.411, 0.6859], ["Ti", 0.6841, 0.008, 0.6134], ["O", 0.6079, 0.566, 0.7662], ["O", 0.6923, 0.0439, 0.5555], ["O", 0.3006, 0.8882, 0.8101], ["O", 0.9541, 0.5383, 0.8823], ["O", 0.2869, 0.9583, 0.5473], ["N", 0.145, 0.3643, 0.8526], ["O", 0.0866, 0.5034, 0.7025], ["O", 0.7102, 0.5457, 0.9535], ["O", 0.0258, 0.909, 0.6445], ["O", 0.6565, 0.8144, 0.7353], ["Ti", 0.7627, 0.5642, 0.6338], ["Ti", 0.7564, 0.2518, 0.6493], ["Hf", 0.0133, 0.1071, 0.6407], ["O", 0.9756, 0.0586, 0.7074], ["O", 0.4529, 0.2859, 0.9504], ["O", 0.2415, 0.2275, 0.4974], ["Ti", 0.6442, 0.1625, 0.5169], ["O", 0.2061, 0.0642, 0.9677], ["Hf", 0.4601, 0.2749, 0.6627], ["N", 0.8547, 0.3507, 0.9719], ["O", 0.0418, 0.7149, 0.5581], ["O", 0.2468, 0.9047, 0.8985], ["O", 0.0493, 0.0242, 0.4891], ["O", 0.1813, 0.4512, 0.946], ["O", 0.4784, 0.9614, 0.4856], ["Hf", 0.8088, 0.4564, 0.8427], ["O", 0.2617, 0.381, 0.7735], ["O", 0.7857, 0.2547, 0.7107], ["Ti", 0.4946, 0.5764, 0.6826], ["O", 0.828, 0.4026, 0.6295], ["O", 0.9784, 0.807, 0.8557], ["N", 0.1334, 0.62, 0.4656], ["O", 0.0337, 0.9258, 0.7758], ["O", 0.4635, 0.6608, 0.8829], ["Hf", 0.5756, 0.7536, 0.608], ["O", 0.3653, 0.8834, 0.9883], ["Ti", 0.5903, 0.987, 0.7322], ["N", 0.0363, 0.2867, 0.6697], ["Ti", 0.87, 0.905, 0.9236], ["O", 0.1119, 0.486, 0.6095], ["N", 0.7396, 0.3429, 0.7964], ["O", 0.0284, 0.2235, 0.9448], ["Ti", 0.9249, 0.1868, 0.7403], ["N", 0.6153, 0.7397, 0.8254], ["O", 0.6953, 0.6152, 0.5811], ["Hf", 0.2537, 0.5032, 0.8217], ["O", 0.7426, 0.7083, 0.4947], ["O", 0.194, 0.6527, 0.8675], ["O", 0.3285, 0.437, 0.6773], ["O", 0.4321, 0.6202, 0.6258], ["O", 0.4921, 0.9268, 0.8589], ["O", 0.7996, 0.8658, 0.8066], ["Ti", 0.9968, 0.4453, 0.6518], ["N", 0.7753, 0.0457, 0.8672], ["Hf", 0.1707, 0.062, 0.9056], ["Ti", 0.0518, 0.8969, 0.7209], ["O", 0.8575, 0.6051, 0.7983], ["O", 0.3887, 0.3364, 0.6017], ["O", 0.6415, 0.2534, 0.8899], ["O", 0.4056, 0.6794, 0.714], ["O", 0.0893, 0.1098, 0.8374], ["O", 0.8602, 0.117, 0.7878], ["O", 0.6059, 0.1932, 0.6314], ["O", 0.3097, 0.128, 0.7807], ["O", 0.7014, 0.9764, 0.6825], ["Hf", 0.1852, 0.3451, 0.714], ["N", 0.8377, 0.1244, 0.6257], ["O", 0.1144, 0.642, 0.9857], ["O", 0.8966, 0.7786, 0.7195], ["O", 0.5303, 0.9258, 0.6151], ["N", 0.9111, 0.6366, 0.6411], ["O", 0.5464, 0.4657, 0.5379], ["Hf", 0.6292, 0.6623, 0.9136], ["O", 0.8787, 0.8757, 0.4595], ["O", 0.2873, 0.2047, 0.6878], ["N", 0.8058, 0.0241, 0.9573], ["O", 0.09, 0.5848, 0.7957], ["O", 0.4177, 0.4362, 0.8489], ["O", 0.4993, 0.1313, 0.7076], ["Hf", 0.7871, 0.1963, 0.923], ["Ti", 0.617, 0.6198, 0.5202], ["Hf", 0.944, 0.7877, 0.606], ["O", 0.5512, 0.5897, 0.4674], ["Hf", 0.9436, 0.9848, 0.8311], ["O", 0.2162, 0.9514, 0.7132], ["Ti", 0.7543, 0.8124, 0.6843], ["Hf", 0.4493, 0.2826, 0.8841], ["N", 0.3934, 0.387, 0.467]]}, "definitions": "The barrier for holes is the channel's valence edge less the insulator's, and that for electrons is the insulator's conduction edge less the channel's. By our own rule, the glass's valence edge passes over one filled level for every 20 anions, which in oxides usually puts it 0.2 to 0.7 eV under the highest, and with nitrogen can put it further. Its conduction edge passes over up to as many empty levels that are spread over fewer than ten atoms.", "notes_on_the_results": {"why_null": "Most of this design's stacks have no gap, so charge can cross their interfaces and pin the line-up. The mean barriers are left null, as are those of each stack with no gap."}, "run_times": ["r²SCAN and HSE06 on the channel's crystal in our DFT code (8 atoms): 26 s on 16 vCPUs (Intel Xeon).", "melt, quench and vibrations of the glass with PET-MAD, 6 runs (107 atoms): 1,925 to 3,617 s each on 4 vCPUs (AMD EPYC).", "r²SCAN relaxation of the glass in our DFT code, 6 runs (107 atoms): 217 to 420 s each on 16 vCPUs (AMD EPYC).", "levels of the glass in our DFT code, once with HSE06 and twice with dielectric-dependent PBE0, 6 runs (107 atoms): 442 to 1,060 s each on 16 vCPUs (AMD EPYC, Intel Xeon).", "melt and quench of the insulator on the channel with PET-MAD, 10 runs (221 atoms): 563 to 1,511 s each on 16 vCPUs (AMD EPYC, Intel Xeon).", "r²SCAN relaxation of the stack in our DFT code, 10 runs (221 atoms): 122 to 383 s each on 16 vCPUs (AMD EPYC, Intel Xeon)."]}